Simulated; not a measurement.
{"formula": "Mo2O3F", "space_group": "Cmcm", "property": "magnetic moments under pressure", "method": {"name": "r²SCAN+U (U = 2.7 eV on Mo), from cells of slightly less and more volume with the shape and atoms relaxed, at 0 K", "program": "our DFT code", "known_error": "In our tests of r²SCAN on three strongly magnetic metals, the net moment's fall with pressure was within 12% of the measured one in two of them, but three times too small in YFe₂, and in 29 crystals whose d ln m/d ln V was 1 or more, another meta-GGA found no magnetic order in half, and typically differed by a factor of two in the rest."}, "notes": ["The remaining notes are on the crystal's structure and ground state.", "In r²SCAN+U, our DFT code puts Mo₂O₃, of which our lists have no measured sample, 0.2 eV per Mo below a mixture of Mo and MoO₂, with the metal at its fitted energy. VASP, whose U acts on other orbitals, puts it 0.1 eV above. So the energy of a reaction in which trivalent Mo changes its valence is unsure by a few tenths of an eV per Mo, which can bear on the energy above the hull.", "r²SCAN+U can choose the wrong magnetic order, or give one to a crystal that really has none."], "caution": "The crystal's structure or ground state is in some doubt; see the notes after the results.", "structure": {"cell": {"a": 6.575, "b": 6.873, "c": 6.508}, "sites": [["Mo", "4a", 0, 0, 0], ["Mo", "4c", 0, 0.4738, 0.25], ["O", "4c", 0, 0.1799, 0.25], ["O", "8e", 0.3042, 0, 0], ["F", "4c", 0, 0.7988, 0.25]], "relaxed_in": "r²SCAN+U (U = 2.7 eV on Mo)", "starting_structure": "a calculated one from the Alexandria database"}, "values": {"log_moment_slope_with_log_volume": 0.28, "hydrostatic_bulk_modulus_GPa": 188}, "ground_state": {"method": "r²SCAN+U", "program": "our DFT code", "energy_above_hull_meV_per_atom": 42, "magnetic_order": "ferromagnetic"}, "notes_on_the_results": {"notes": ["With 2% less and more volume (steps of 0.02 in ln V), and the shape and atoms relaxed, in the same magnetic order, the pressure changes by +3.94 and −3.56 GPa, which is a bulk modulus of 188 GPa. Each 1% of volume changes a by 0.34%, b by 0.52% and c by 0.15%.", "The integral of the spin density's size, which is 0.88 μB per atom, changes by −0.55% when squeezed and by +0.58% when stretched, so d ln m/d ln V is 0.28. The net moment doesn't change.", "The remaining notes are on the crystal's structure and ground state.", "A U works against bonds between atoms of Mo or W, and favours moments in their place. In this crystal, atoms of Mo or W have moments, and their polyhedra share edges or faces. Not all such neighbours really bond. But if these do, their moments, their couplings and the gap may be false, and a form with shorter bonds may be more stable. An oxide may also seem much more stable than it is: of 36 with such moments, the U lowered the energy above the hull in 28, and by over 100 meV per atom in 11.", "The crystal comes out as a metal with its U, which suits insulators: a U favours moments, and an order of charges or orbitals that would open a gap can be missed."]}, "run_times": {"this_property": ["Our DFT code, r²SCAN+U relaxation in a fixed cell, 6 runs (12 atoms, 640 k-points, spin-polarised): from 23 s (2 steps) to 42 s (4 steps) on 16 vCPUs (AMD EPYC), summing to 3.0 min."]}}